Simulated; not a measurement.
{"formula": "Sr2SiO4", "space_group": "P2_1/m", "property": "phonon spectrum", "method": {"name": "harmonic phonons by finite displacements in r²SCAN", "program": "Our DFT code for the forces and phonopy 4.13 for the interpolation, with our own scripts for the force constants and sums", "known_error": "In our tests of r²SCAN, 11 of 136 crystals with a measured structure had an imaginary mode, and in 7 crystals whose lowest mode was at 20i to 73i cm⁻¹, VASP's lay within 9 cm⁻¹ of it."}, "notes": ["The force constants are from frozen waves at 8 distinct wavevectors, on a superlattice that is at least 10 Å across.", "The LO–TO splitting is from Born charges and ε∞ found by perturbation theory in our DFT code with r²SCAN.", "The optical frequencies at Γ are without the shift of the longitudinal modes.", "The zone's boundary is listed only where a wave doubles the cell.", "The dispersion's lines are in the reciprocal axes of the conventional cell, and run from Γ up to the wave that doubles the primitive cell. A point with * is interpolated, which is least sure for the lowest branches, and can make a real mode imaginary. At ζ = 0 the longitudinal modes have their shift for that direction.", "A negative frequency is an imaginary one.", "Wavevectors q are in the reciprocal axes of the conventional cell.", "The remaining notes are on the crystal's structure and ground state.", "The gap in r²SCAN is typically 20 to 30% too narrow, by our tests."], "caution": "Some of these results are doubtful; see the notes after them.", "structure": {"cell": {"a": 5.193, "b": 5.738, "c": 6.986, "beta": 105.86}, "sites": [["Sr", "2e", 0.1115, 0.25, 0.1089], ["Sr", "2e", 0.7939, 0.25, 0.502], ["Si", "2e", 0.3655, 0.25, 0.7322], ["O", "2e", 0.3041, 0.25, 0.4838], ["O", "2e", 0.687, 0.25, 0.8239], ["O", "4f", 0.2063, 0.0237, 0.784]], "relaxed_in": "r²SCAN", "starting_structure": "a calculated one from the Alexandria database"}, "values": {"has_imaginary_modes": true, "most_imaginary_frequency_cm-1": -69, "most_imaginary_at": "q = (1/2, 0, 0)", "highest_frequency_cm-1": 1048, "optical_frequencies_at_gamma_cm-1": [40, 56, 78, 91, 115, 116, 140, 140, 148, 152, 169, 177, 186, 202, 204, 214, 227, 244, 246, 283, 298, 309, 357, 420, 435, 477, 483, 492, 513, 528, 544, 787, 797, 860, 866, 891, 894, 952, 969], "highest_longitudinal_frequency_at_gamma_cm-1": 1048, "frequencies_at_zone_boundary_cm-1": {"q = (1/2, 0, 0)": [-69, -27, 55, 77, 86, 90, 92, 117, 117, 121, 140, 157, 159, 162, 171, 183, 215, 217, 229, 233, 272, 277, 299, 302, 334, 345, 415, 420, 480, 491, 514, 516, 540, 556, 787, 794, 847, 873, 890, 894, 970, 1045], "q = (1/2, 0, 1/2)": [-64, 31, 57, 67, 89, 91, 101, 122, 125, 131, 140, 145, 149, 178, 179, 181, 215, 219, 225, 228, 258, 283, 285, 311, 313, 360, 416, 444, 480, 489, 489, 524, 538, 556, 791, 802, 852, 865, 890, 894, 982, 1024], "q = (0, 0, 1/2)": [29, 44, 68, 92, 95, 101, 110, 118, 124, 132, 136, 142, 158, 159, 161, 174, 204, 208, 224, 232, 254, 261, 295, 315, 324, 345, 420, 438, 479, 491, 503, 511, 531, 554, 788, 823, 866, 891, 893, 910, 955, 969], "q = (0, 1/2, 0)": [31, 31, 86, 86, 105, 105, 109, 109, 131, 131, 153, 153, 166, 166, 199, 199, 217, 217, 229, 229, 245, 245, 288, 288, 344, 344, 421, 421, 498, 498, 503, 503, 532, 532, 790, 790, 855, 855, 933, 933, 966, 966], "q = (1/2, 1/2, 1/2)": [42, 42, 83, 83, 100, 100, 118, 118, 132, 132, 145, 145, 159, 159, 172, 172, 224, 224, 236, 236, 261, 261, 295, 295, 351, 351, 415, 415, 494, 494, 507, 507, 544, 544, 796, 796, 851, 851, 920, 920, 983, 983], "q = (0, 1/2, 1/2)": [49, 49, 87, 87, 104, 104, 113, 113, 142, 142, 149, 149, 157, 157, 192, 192, 216, 216, 230, 230, 242, 242, 292, 292, 360, 360, 423, 423, 487, 487, 506, 506, 530, 530, 796, 796, 856, 856, 933, 933, 964, 964], "q = (1/2, 1/2, 0)": [51, 51, 78, 78, 110, 110, 118, 118, 133, 133, 148, 148, 161, 161, 164, 164, 224, 224, 239, 239, 258, 258, 295, 295, 350, 350, 414, 414, 485, 485, 519, 519, 545, 545, 789, 789, 853, 853, 918, 918, 989, 989]}, "dispersion_cm-1": {"(ζ, 0, 0)": {"ζ = 0": [0, 0, 0, 40, 56, 78, 91, 115, 116, 140, 144, 148, 152, 169, 177, 187, 202, 214, 223, 227, 244, 283, 290, 309, 340, 357, 420, 436, 477, 492, 493, 513, 543, 544, 787, 798, 860, 866, 891, 893, 952, 1048], "ζ = 1/4*": [-59, 51, 56, 57, 78, 84, 105, 106, 116, 129, 142, 146, 158, 161, 179, 180, 209, 212, 224, 229, 251, 285, 295, 320, 323, 353, 417, 430, 478, 491, 503, 518, 531, 557, 786, 796, 851, 872, 890, 894, 961, 1046], "ζ = 1/2": [-69, -27, 55, 77, 86, 90, 92, 117, 117, 121, 140, 157, 159, 162, 171, 183, 215, 217, 229, 233, 272, 277, 299, 302, 334, 345, 415, 420, 480, 491, 514, 516, 540, 556, 787, 794, 847, 873, 890, 894, 970, 1045]}, "(0, ζ, 0)": {"ζ = 0": [0, 0, 0, 40, 58, 91, 115, 116, 140, 140, 148, 152, 158, 169, 186, 201, 202, 204, 227, 244, 246, 260, 283, 298, 316, 357, 420, 435, 483, 492, 497, 513, 528, 544, 787, 797, 860, 866, 893, 952, 964, 969], "ζ = 5/24*": [-31, 39, 40, 69, 77, 95, 112, 121, 136, 140, 147, 151, 171, 172, 185, 191, 200, 208, 231, 241, 244, 258, 284, 295, 324, 355, 420, 431, 486, 496, 499, 511, 528, 541, 787, 795, 856, 863, 906, 948, 965, 968], "ζ = 1/4*": [-30, 41, 48, 75, 85, 97, 110, 121, 135, 140, 147, 152, 173, 174, 185, 193, 201, 208, 232, 240, 244, 257, 284, 294, 327, 354, 419, 430, 488, 497, 499, 510, 528, 540, 787, 794, 855, 862, 910, 947, 965, 968], "ζ = 1/2": [31, 31, 86, 86, 105, 105, 109, 109, 131, 131, 153, 153, 166, 166, 199, 199, 217, 217, 229, 229, 245, 245, 288, 288, 344, 344, 421, 421, 498, 498, 503, 503, 532, 532, 790, 790, 855, 855, 933, 933, 966, 966]}, "(0, 0, ζ)": {"ζ = 0": [0, 0, 0, 40, 56, 78, 91, 115, 116, 140, 140, 148, 152, 169, 177, 198, 202, 214, 227, 232, 244, 283, 285, 309, 325, 357, 420, 435, 477, 492, 496, 513, 544, 546, 787, 822, 866, 891, 893, 910, 952, 972], "ζ = 1/8*": [-9, 20, 36, 51, 55, 81, 93, 116, 118, 133, 144, 148, 152, 167, 177, 195, 203, 212, 226, 232, 244, 279, 289, 311, 324, 355, 420, 436, 477, 492, 497, 513, 541, 549, 787, 822, 866, 891, 893, 910, 952, 971], "ζ = 1/4*": [13, 40, 51, 68, 71, 91, 99, 116, 120, 127, 145, 146, 154, 163, 176, 185, 204, 209, 225, 232, 246, 273, 292, 316, 320, 352, 420, 437, 478, 491, 499, 512, 536, 552, 788, 822, 866, 891, 893, 910, 953, 971], "ζ = 1/2": [29, 44, 68, 92, 95, 101, 110, 118, 124, 132, 136, 142, 158, 159, 161, 174, 204, 208, 224, 232, 254, 261, 295, 315, 324, 345, 420, 438, 479, 491, 503, 511, 531, 554, 788, 823, 866, 891, 893, 910, 955, 969]}}, "density_of_states": {"bin_width_cm-1": 100, "percent_of_modes": [12, 25, 18, 6, 10, 9, 0, 4, 7, 7, 1], "percent_imaginary": 1.0}, "mean_frequency_cm-1": null, "zero_point_energy_meV_per_atom": null, "vibrational_entropy_J_per_K_mol_atoms": null, "isochoric_heat_capacity_J_per_K_mol_atoms": null}, "ground_state": {"method": "r²SCAN", "program": "our DFT code", "energy_above_hull_meV_per_atom": 97, "magnetic_order": "none"}, "notes_on_the_results": {"notes": ["There are imaginary modes at 2 of the 8 wavevectors that were calculated. The lowest calculated mode is 69i cm⁻¹ at q = (1/2, 0, 0). It has 56% of its kinetic energy on O and 41% on Sr, and moves the atoms mostly along b. O moves furthest. So the crystal would distort at 0 K, unless zero-point motion prevents it. Heat can make such a structure stable, which harmonic phonons can't show.", "The sums over the modes don't count as values, since they need every mode to be real. With every imaginary mode, which is 1.0% of all, taken as a real one of the same size, the sums over the zone give a mean frequency of 371 cm⁻¹, a zero-point energy of 69.0 meV per atom, and at 298 K an entropy of 22.8 and a heat capacity of 18.7 J/(K·mol of atoms). The lowest gap in the spectrum runs from 362 to 412 cm⁻¹.", "The remaining notes are on the crystal's structure and ground state.", "The crystal lies 97 meV per atom above another structure of this formula, one from the Materials Project in space group P2_1/c."]}, "run_times": {"this_property": ["Our DFT code, r²SCAN single point, 110 runs: from 8 s (14 atoms, 48 k-points) to 41 s (28 atoms, 24 k-points) on 4 vCPUs (Intel Xeon), summing to 52 min.", "Our DFT code, r²SCAN DFPT permittivity and Born charges with their ground state (14 atoms, 48 k-points, further k-points of its own for the field's response): 17 s on 16 vCPUs (Intel Xeon).", "phonopy, phonon spectrum and thermal properties from given force constants (14 atoms): 4 s on 4 vCPUs (AMD EPYC).", "phonopy, phonon density of states from given force constants (14 atoms): 2 s on 4 vCPUs (AMD EPYC).", "phonopy, phonon dispersion from given force constants (14 atoms): 2 s on 4 vCPUs (Intel Xeon).", "Together these used 3.5 vCPU-hours."]}}